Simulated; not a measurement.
{"step": "Cu(dmap)2* → Cu(dmap)* + dmap*", "covered_by": "CH3*, 7 in the cell, or 3.8 a nm²", "abbreviations": {"dmap": "1-dimethylamino-2-propoxide, C5H12NO"}, "face": "θ-CuAl₂(001)", "about": "Part of a network of reactions for the thermal atomic layer deposition of CuAl2 on itself. The slab was cut from the crystal at rev-vdW-DF2's lattice (a = 6.044, c = 4.870 Å), and is 7.1 Å thick, with its lowest 55% of atoms held and Al outermost. In rev-vdW-DF2 it had the lowest surface energy of 29 endings of 9 low-index faces that aren't polar, each in its smallest cell, at chemical potentials midway between those of the film's equilibria with its two neighbouring solids. In rev-vdW-DF2's tests of this slab with Cl, CO and an adatom, a finer k-mesh than the energies' moved an energy of adsorption by up to 0.07 eV (5.8%), a wider cell (where the site was the same) by 0.02 eV (1.8%), and more held layers by 0.10 eV (8.0%), where the percentages are of those energies' mean size. The film is taken to be this form of the crystal, though it may grow in another, or be amorphous.", "method": "Plane-wave PAW DFT in our DFT code. rev-vdW-DF2 made the structures and vibrations, from starts that learned potentials proposed, and r²SCAN+rVV10, optB88-vdW and RPBE are single points on those structures. optB88-vdW is close kin to rev-vdW-DF2, so their agreement shows little. RPBE has no dispersion, so it binds large fragments too weakly, to the slab and to each other. A star marks what is adsorbed. Energies are electronic, with no zero-point energy unless they say so. PET-MAD ran with D3 dispersion. The slab is Al80Cu30, with its lowest 60 atoms held, in a cell of 1.83 nm² by 25 Å, with a dipole correction. Its k-mesh is 2×2 shifted for structures and 3×3 for energies, which are extrapolated from a Gaussian smearing of 0.2 eV. Each energy had a search for lower electronic states. rev-vdW-DF2's also tested for a magnet, and the other methods have spin only where it found one. In a bond or a structure the slab's atoms are marked (s) and the layer's (l), and z is from the slab's highest atom under the layer alone. Atoms count as bonded within 1.22 times the sum of their covalent radii plus 0.1 Å, and hollows of different stacking aren't told apart. Wavenumbers are with the slab held still, so by the reduced mass the stretch of a bond to one of its atoms is too low, by up to about half where that atom is much the lighter. The layer is held still too, so the stretch of a heavy atom's bond to one of its light atoms can be several times too low. The layer's copies are spectators, and whatever the equation names is added to them. Every structure has that same count, which stay whole on the slab but are arranged anew, and its energy is taken against the layer alone, as its own search arranged it, which needn't be the lowest way. What is added can squeeze the spectators into the rest of a small cell, which can cost more than on a wide face at this coverage. Only a metal atom that is added, bare or in a complex, may bond to spectators, and not if one of its ligands is their like. Any other bond to one counts as another species, and so as another step. Whether such a layer would form, or last at a process's temperature, isn't tested here. Each reactant and product is at its lowest found, in a cell of its own with the whole layer. But Cu(dmap)2* was sought by landing the free molecule, so a lower form may lie behind a barrier. A path may pass through such a form, and the values still count from the given one.", "the_layer_alone_in_rev-vdW-DF2": {"copies_by_their_bonds": {"C to 1 Al": 7}, "it_rebuilds_the_face": "It moves atoms of the slab by up to about 0.9 Å."}, "search": "The learned potential PET-MAD began 32 scans, tried tops in 64 further arrangements of the spectators, and refined the lowest. A further search put DFT's top on the clean face among the spectators. DFT tried only the lowest few paths, and a lower one may exist. Moves between sites, of the spectators too, are taken to be faster than the step.", "known_errors": ["Against 15 barriers of small molecules on Ru, Rh, Ir and NiAl, derived from measurements (three are those of functionals that match molecular beams, one of them RPBE), the mean absolute error was 0.41 eV (46% of the mean size) in rev-vdW-DF2, 0.50 (55%) in r²SCAN+rVV10, 0.35 (39%) in optB88-vdW and 0.16 (18%) in RPBE. On average rev-vdW-DF2 put the 7 from the gas 0.56 eV (77%) too low, the 5 splittings on the surface 0.29 eV (31%) too low and the 3 recombinations 0.28 eV (22%) too high. In rev-vdW-DF2, 29 differences between them of over 0.2 eV (0.87 on average) were 58% off, and 86% had the right sign. So rev-vdW-DF2 missed our pass mark (0.2 eV and 25%, with differences under 50% off and 85% right in sign). RPBE met it. Trends between faces are barely tested. No measured case had a halogen, a precursor or a large ligand, or was on Mo or a silicide.", "In all 26 whole reactions that were checked against tabulated enthalpies (of metal halides, carbonyls and RuO₄), all four methods put the way from the gaseous precursor to the film too far uphill, by a mean 1.6 to 1.9 eV a molecule (47% to 57% of the mean size). Their spread doesn't show this error, and how it's shared among the steps is unknown.", "That check is of clean faces. Among spectators only two values were checked, water's binding among O on Ru and CO's barrier to burning among O on Rh (with 0.44 of a layer, against the measured 0.5), and the mean absolute error was 0.18 eV (20% of the mean size) in rev-vdW-DF2, 0.33 (37%) in r²SCAN+rVV10, 0.18 (21%) in optB88-vdW and 0.27 (30%) in RPBE. These are too few for a pass.", "A lower arrangement may exist. A fragment that is no step's reactant has seldom had such a start.", "Of 161 random states and tops on covered faces, a search twice as long from another seed found one lower by over 0.1 eV for 29 (18%), by 1.12 eV at most, and only a higher one for 25. It found one for 1 of the 2 that had none.", "In 14 random cases with no spin in the narrower cells, VASP's r²SCAN+rVV10 gave the saddles' heights over their two ends within 0.008 eV of this program's on average (1.0% of their mean size), and 0.04 eV at worst."], "outcome": "The top is a saddle that was converged on DFT's forces, with a negative curvature along its mode. DFT relaxations from its two sides gave the structures before and after it. Those could stop at 0.05 eV/Å, so either may be a shelf and no true minimum.", "top_above_the_reactants_eV": {"covered": {"rev-vdW-DF2": 0.02, "r²SCAN+rVV10": 0.02, "optB88-vdW": 0.01, "RPBE": 0.03, "range": "0.02 eV, of values near zero (0.01 eV without RPBE)"}, "clean": {"rev-vdW-DF2": 0.18, "r²SCAN+rVV10": 0.24, "optB88-vdW": 0.15, "RPBE": 0.06}}, "top_above_the_free_molecule_eV": {"covered": {"rev-vdW-DF2": -4.54, "r²SCAN+rVV10": -4.87, "optB88-vdW": -4.84, "RPBE": -1.46, "range": "3.41 eV, 87% of their mean size (0.33 eV without RPBE)", "signs": "agree"}, "clean": {"rev-vdW-DF2": -4.66, "r²SCAN+rVV10": -4.82, "optB88-vdW": -4.87, "RPBE": -2.59}}, "rise_of_the_top_from_the_clean_face_eV": {"rev-vdW-DF2": 0.12, "r²SCAN+rVV10": -0.05, "optB88-vdW": 0.03, "RPBE": 1.13, "range": "1.18 eV, 355% of their mean size (0.17 eV without RPBE)", "signs": "differ"}, "entrance": "PET-MAD pressed the molecule through the layer onto the slab and lifted it off in several ways, and DFT relaxed only the highest point of the lowest one or two, with the height of its centre held and springs that keep its bonds from stretching far, which can raise it. A point whose layer then moved by over 0.8 Å is passed over, so the easiest way in may be lower. It lay 3.3 Å from the slab, and at -0.35 eV against the free molecule in rev-vdW-DF2. So no clear barrier over the gas was seen, but the potential may hide one further in. The layer moved by up to 0.3 Å in that relaxation, so a point further in may lie higher.", "rates": {"about": "By transition-state theory, at kT/h over the highest in free energy of the top and the two sides, with no tunnelling, diffusion or count of equivalent paths. Where two fragments meet, a constant is per site, and is to be multiplied by both coverages. The adsorbate's atoms vibrate harmonically on a rigid slab, with imaginary modes and those under 50 cm⁻¹ raised to that, which understates the entropy of what is loosely bound. They leave out the layer's own vibrations and the entropy of its arrangements. The products apart have no energy here, so no rise to them is counted.", "°C": [200, 300, 400], "forward": {"rev-vdW-DF2_zero_point_change_to_the_top_eV": -0.01, "rev-vdW-DF2_prefactor_over_the_top_at_300_°C_per_s": "2.7e+12", "log10_rate_constant_per_s": {"rev-vdW-DF2": [12.3, 12.3, 12.4], "r²SCAN+rVV10": [12.2, 12.3, 12.3], "optB88-vdW": [12.4, 12.4, 12.4], "RPBE": [12.2, 12.2, 12.3], "range": [0.2, 0.2, 0.1], "range_without_RPBE": [0.2, 0.1, 0.1]}}, "from_the_gas": {"about": "Of an ideal gas that is trapped at every collision, and then either leaves or takes this step, on 15 sites a nm². It assumes a free way to where the path begins, which may be a ready hole in the layer, so the real chance may be orders of magnitude lower.", "collisions_per_site_and_s_at_10_Pa": [4900.0, 4500.0, 4100.0], "log10_chance_per_collision_if_the_way_in_is_free": {"rev-vdW-DF2": [0.0, 0.0, 0.0], "r²SCAN+rVV10": [0.0, 0.0, 0.0], "optB88-vdW": [0.0, 0.0, 0.0], "RPBE": [0.0, 0.0, 0.0], "range": [0.0, 0.0, 0.0], "range_without_RPBE": [0.0, 0.0, 0.0]}}}, "in_rev-vdW-DF2": {"apart": {"Cu(dmap)2*": "Cu to 3 Al; O to 1 Al; N to 1 Al; O to 2 Al"}, "along_the_path": {"before": {"eV_against_the_top_on_the_structures_mesh": -0.03, "parting_Cu1–O8_Å": 2.2, "bonded": "Cu to 3 Al; O to 1 Al; N to 1 Al; O to 2 Al"}, "top": {"eV_against_the_top_on_the_structures_mesh": 0.0, "parting_Cu1–O8_Å": 2.53, "bonded": "Cu to 3 Al; O to 1 Al; N to 1 Al; O to 2 Al"}, "after": {"eV_against_the_top_on_the_structures_mesh": -0.62, "parting_Cu1–O8_Å": 4.29, "bonded": "Cu to 4 Al and 1 Cu; O to 1 Al; N to 1 Al; O to 2 Al"}}, "at_the_top": {"bonds_to_the_slab_Å": {"Cu1–Al(s)": [2.33, 2.46, 2.56], "O8–Al(s)": [1.79], "N12–Al(s)": [2.26], "O27–Al(s)": [1.9, 1.94]}, "own_bonds_Å": {"C2–C6": 1.53, "C6–O8": 1.41, "C6–C9": 1.54, "C9–N12": 1.49, "N12–C13": 1.48, "N12–C17": 1.48, "C21–C25": 1.52, "C25–O27": 1.46, "C25–C28": 1.53, "Cu1–N31": 2.04, "C28–N31": 1.49, "N31–C32": 1.48, "N31–C36": 1.48}, "bader_charge_e": -2.41, "bader_charges_e": {"Cu1": -0.6, "C2": 0.02, "C6": 0.55, "O8": -1.34, "C9": 0.28, "N12": -1.09, "C13": 0.29, "C17": 0.27, "C21": 0.01, "C25": 0.45, "O27": -1.45, "C28": 0.3, "N31": -0.94, "C32": 0.28, "C36": 0.3}, "work_function_eV": {"the_layer_alone": 4.44, "with_it": 3.18}, "wavenumbers_cm-1": "61 74 79 85 86 92 102 105 118 151 160 163 171 185 199 200 207 227 234 246 259 262 270 289 291 300 311 341 362 410 419 444 463 464 489 508 513 548 577 816 818 823 865 899 902 908 951 978 989 998 1009 1040 1046 1069 1071 1081 1088 1101 1110 1143 1156 1158 1164 1211 1219 1262 1270 1280 1282 1314 1322 1345 1356 1358 1369 1379 1390 1401 1404 1412 1418 1424 1424 1426 1429 1434 1435 1438 1438 1442 1446 1449 1453 2801 2871 2875 2880 2885 2892 2896 2905 2920 2943 2968 2971 2988 2991 2994 3002 3010 3013 3018 3031 3044 3047 3049 3070", "to_the_nearest_spectators_Å": ["H16–H(l) 2.18", "H23–H(l) 2.28", "H7–H(l) 2.29"], "structure_Å": "Cu1 0.00 0.00 1.04; C2 -3.36 -1.16 3.82; H3 -2.53 -0.81 4.45; H4 -4.29 -1.07 4.40; H5 -3.19 -2.21 3.57; C6 -3.46 -0.34 2.53; H7 -4.40 -0.63 2.01; O8 -2.37 -0.63 1.68; C9 -3.52 1.17 2.83; H10 -3.69 1.34 3.91; H11 -2.54 1.61 2.57; N12 -4.56 1.95 2.10; C13 -4.45 3.35 2.56; H14 -4.59 3.41 3.66; H15 -5.21 3.97 2.07; H16 -3.46 3.75 2.30; C17 -5.90 1.46 2.51; H18 -6.05 0.42 2.19; H19 -6.67 2.09 2.04; H20 -6.01 1.52 3.61; C21 1.49 4.49 2.69; H22 2.15 4.44 3.57; H23 0.50 4.84 3.01; H24 1.91 5.24 2.01; C25 1.40 3.13 2.02; H26 2.42 2.78 1.76; O27 0.65 3.27 0.77; C28 0.72 2.16 2.98; H29 -0.36 2.39 3.01; H30 1.13 2.38 3.99; N31 0.88 0.70 2.75; C32 2.31 0.31 2.76; H33 2.38 -0.78 2.70; H34 2.79 0.66 3.69; H35 2.83 0.73 1.89; C36 0.20 -0.01 3.85; H37 0.68 0.23 4.82; H38 -0.85 0.30 3.89; H39 0.24 -1.09 3.68; Al(s) 0.20 1.90 -0.51; Al(s) -2.21 -0.59 -0.10; Al(s) 0.42 -1.58 -0.61; Al(s) -4.37 1.80 -0.14; Al(s) 1.08 4.64 -0.48; H(l) -2.45 5.68 2.32; H(l) -0.53 6.76 2.35; H(l) -4.80 -2.89 1.97"}}, "notes": ["On the clean face, the Cu–O distance is already 2.28 Å in the minimum before the saddle, which is past what counts as a bond. "], "doubts": ["Some of these results are doubtful; see the notes after them."], "notes_on_the_results": {"doubts": ["Cu(dmap)2*, with the layer, moves an atom of the slab by about 0.87 Å, so it doesn't simply lie on the face as that was cut.", "Cu(dmap)2* has a pose 0.26 eV lower in rev-vdW-DF2 that counts as broken, though its Cu–O distance is only 2.52 Å, so its energy depends on where a bond is taken to end.", "In rev-vdW-DF2 1 of 5 starts of Cu(dmap)2* didn't stay as they were. The lowest of those became Cu(dmap)* + dmap*, 0.26 eV below the given state, which may be short-lived.", "Cu(dmap)2* on the clean face is 0.27 eV higher in rev-vdW-DF2 in the lowest pose found with no bond past the usual limit.", "On a rigid slab the saddle has no imaginary mode, so its lowest one is left out of the rates.", "The top, with the layer, moves an atom of the slab by about 0.9 Å, so it doesn't simply lie on the face as that was cut."]}, "run_times": ["a search for a fragment's layers with the learned potential PET-MAD (210 atoms): 7,570 s on 16 vCPUs (AMD EPYC).", "anneals by molecular dynamics, and relaxations with a learned potential, and not DFT (138 atoms): 51 s on one shared H100.", "relaxations with a learned potential, and not DFT (138 atoms): 1 s on one shared H100.", "rev-vdW-DF2 relaxation of a slab in our DFT code, 5 runs (138 atoms): 138 to 313 s each on 16 vCPUs (AMD EPYC).", "rev-vdW-DF2 single point on a slab in our DFT code, with a search for lower electronic states, 4 runs (138 to 177 atoms): 48 to 289 s each on 16 vCPUs (AMD EPYC).", "a search for a fragment's poses with the learned potential PET-MAD (149 atoms): 1,717 s on 16 vCPUs (AMD EPYC).", "a search for a step's saddles with the learned potential PET-MAD, 3 runs (149 to 177 atoms): 771 to 2,461 s each on 16 vCPUs (AMD EPYC).", "a search for a fragment's poses among spectators with the learned potential PET-MAD (177 atoms): 2,204 s on 16 vCPUs (AMD EPYC).", "rev-vdW-DF2 search for a saddle and its ends in our DFT code, with the learned potential PET-MAD choosing the steps, 3 runs (177 atoms): 386 to 1,863 s each on 16 vCPUs (AMD EPYC, Intel Xeon).", "r²SCAN+rVV10 single point on a slab in our DFT code, with a search for lower electronic states, 2 runs (138 to 177 atoms): 249 to 267 s each on 16 vCPUs (AMD EPYC).", "optB88-vdW single point on a slab in our DFT code, with a search for lower electronic states, 2 runs (138 to 177 atoms): 92 to 113 s each on 16 vCPUs (AMD EPYC).", "RPBE single point on a slab in our DFT code, with a search for lower electronic states, 2 runs (138 to 177 atoms): 65 to 94 s each on 16 vCPUs (AMD EPYC).", "rev-vdW-DF2 force constants of an adsorbate by finite differences in our DFT code, 7 runs (177 atoms): 711 to 1,437 s each on 16 vCPUs (AMD EPYC, Intel Xeon)."]}